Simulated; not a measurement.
{"formula": "K3Tl3MnO8", "space_group": "R-3m", "property": "effective masses", "method": {"name": "r²SCAN without spin–orbit coupling or phonons, as the bare bands' conductivity masses, averaged over each edge's carriers at 300 K", "program": "The DFT code and BoltzTraP2 26.3.1", "known_error": "We have no test on magnets, whose masses depend strongly on the functional."}, "notes": ["A carrier's mass is the harmonic mean over directions.", "The distance to the next band is the least at one k-point, among the states within 0.1 eV of the edge.", "The moments are held in their order, which a real crystal may have lost at 300 K. Another order, even of nearly the same energy, can halve or double a heavy mass.", "The remaining notes are on the crystal's structure and ground state.", "r²SCAN can choose the wrong magnetic order, or give one to a crystal that really has none."], "caution": "The crystal's structure or ground state is in some doubt; see the notes after the results.", "structure": {"cell": {"a": 6.618, "c": 18.601}, "sites": [["K", "9d", 0.5, 0, 0.5], ["Tl", "9e", 0.5, 0, 0], ["Mn", "3a", 0, 0, 0], ["O", "6c", 0, 0, 0.2689], ["O", "18h", 0.1422, 0.8578, 0.0576]], "relaxed_in": "r²SCAN", "starting_structure": "a calculated one from the Alexandria database"}, "values": {"electron_mass_mₑ": 0.44, "electron_masses_by_direction_mₑ": {"in the ab plane": 0.37, "along c": 0.74}, "electron_density_of_states_mass_mₑ": 0.45, "effective_density_of_conduction_states_at_300_K_per_cm3": 7.5e+18, "distance_to_the_next_conduction_band_of_its_spin_eV": 0.86, "hole_mass_mₑ": 2.1, "hole_masses_by_direction_mₑ": {"in the ab plane": 1.6, "along c": 5.8}, "hole_density_of_states_mass_mₑ": 2.3, "effective_density_of_valence_states_at_300_K_per_cm3": 8.9e+19, "distance_to_the_next_valence_band_of_its_spin_eV": 0.03}, "ground_state": {"method": "r²SCAN", "program": "dft", "energy_above_hull_meV_per_atom": 45, "magnetic_order": "antiferromagnetic"}, "notes_on_the_results": {"notes": ["The magnetic cell is twice as large as the crystal's primitive cell. That folds the bands, so the next band can be the same one, brought from another wavevector.", "The remaining notes are on the crystal's structure and ground state.", "Without a U, the gap in r²SCAN of a compound with moments on an open d shell can be several times too narrow."]}, "run_times": {"this_property": ["r²SCAN single point with band energies, 6 runs (30 atoms, 100 k-points, spin-polarised): from 14 s (bands at 36 k-points) to 4.8 min (bands at 264 k-points) on 16 vCPUs, summing to 12 min.", "BoltzTraP2, band interpolation and Boltzmann transport (30 atoms, 20 bands, 575 irreducible k-points): 36 s on 4 vCPUs (AMD EPYC).", "Together these used 3.1 vCPU-hours."]}}